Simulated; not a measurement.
{"formula": "BaPdSn", "space_group": "P2_1/c", "property": "surface energy and work function", "of": {"face": "(0 0 1)", "termination": "BaSn, with Pd at 0.67 Å beneath it as cut"}, "method": {"name": "r²SCAN on a slab", "program": "dft", "known_error": "In our r²SCAN tests, work functions were 0.2 eV too low on average and up to 0.7 (37 faces of 16 crystals), and five elements' mean surface energies within 21% of measurement; compounds' are untested."}, "notes": ["The surface stress is rough: in our test on one face of a metal, it went from 0.8 to 1.9 N/m with the mesh and the thickness.", "The cut breaks 12.4 Ba–Sn (3.68 to 3.82 Å), 8.3 Ba–Pd (3.07 to 3.53 Å), 4.1 Pd–Sn (2.67 Å), 2.1 Ba–Ba (3.92 Å) and 2.1 Pd–Pd (2.91 Å) bonds per nm², for the two new faces together.", "The slab is bare and stoichiometric. A learned potential (PET-OMat) chose its cut and starting positions, from which r²SCAN relaxed it. A reconstruction may have been missed, and no other thickness was tried.", "The values leave out spin–orbit coupling."], "values": {"surface_energy_J_per_m2": 0.9, "work_function_eV": 3.15, "tensile_surface_stress_averaged_over_directions_N_per_m": 0.7, "outer_atoms_move_out_from_slab_middle_A": {"Ba": -0.02, "Sn": 0.0}}, "structure": {"cell": {"a": 6.839, "b": 7.072, "c": 8.575, "beta": 122.19}, "sites": [["Ba", "4e", 0.2127, 0.1401, 0.4138], ["Pd", "4e", 0.3807, 0.6024, 0.3263], ["Sn", "4e", 0.2607, 0.6293, 0.5753]], "relaxed_in": "r²SCAN", "starting_structure": "a calculated one from the Open Quantum Materials Database", "slab": {"atoms": 24, "thickness_A": 14.5, "surface_cell": {"a": 6.84, "b": 7.07, "gamma": 90.0}}}, "ground_state": {"method": "r²SCAN", "program": "dft", "energy_above_hull_meV_per_atom": 0, "magnetic_order": "none"}, "notes_on_the_results": {"notes": ["Another cut of this face gives 0.85 J/m²."]}, "run_times": {"this_property": ["The learned potential PET-OMat, first guess at the structure, which DFT may not use (12 atoms): 7 s on 4 vCPUs (AMD EPYC).", "The learned potential PET-OMat, screening and relaxations of candidate slabs, 3 runs (at most 112 atoms): from 47 s (1 face) to 5.2 min (15 faces) on 16 vCPUs (AMD EPYC), summing to 6.9 min.", "r²SCAN relaxation in a fixed cell, 5 runs (24 atoms, cell with vacuum): from 44 s (30 k-points, 5 steps) to 66 s (30 k-points, 6 steps) on 16 vCPUs, summing to 4.8 min.", "r²SCAN single point, 8 runs: from 18 s (12 atoms, 576 k-points) to 5.0 min (24 atoms, 64 k-points, cell with vacuum) on 16 vCPUs, summing to 10 min.", "Together these used 5.9 vCPU-hours.", "These runs were for 5 cuts of its faces together."]}}